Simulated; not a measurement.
{"fragment": "NH3", "formula": "H3N", "covered_by": "Cl*, 6 in the cell, or 5.6 a nm²", "face": "Rh(211)", "about": "Part of a network of reactions for the thermal atomic layer deposition of Rh on itself. The slab was cut from the crystal at rev-vdW-DF2's lattice (a = 3.811 Å), and is 8.4 Å thick, with its lowest 50% of atoms held. It has (111) terraces three atoms wide, between (100) steps. In rev-vdW-DF2's tests of this slab with Cl, CO and an adatom, a finer k-mesh than the energies' moved an energy of adsorption by up to 0.02 eV (1.3%), a wider cell (where the site was the same) by 0.006 eV (0.4%), and more held layers by 0.03 eV (1.7%), where the percentages are of those energies' mean size. The clean slab has no moment in rev-vdW-DF2, but r²SCAN+rVV10 has a magnetic state that is 2 meV an atom lower, which isn't used.", "method": "Plane-wave PAW DFT in our DFT code. rev-vdW-DF2 made the structures and vibrations, from starts that learned potentials proposed, and r²SCAN+rVV10, optB88-vdW and RPBE are single points on those structures. optB88-vdW is close kin to rev-vdW-DF2, so their agreement shows little. RPBE has no dispersion, so it binds large fragments too weakly, to the slab and to each other. A star marks what is adsorbed. Energies are electronic, with no zero-point energy unless they say so. PET-MAD ran with D3 dispersion. The slab is Rh72, with its lowest 36 atoms held, in a cell of 1.07 nm² by 22.5 Å, with a dipole correction. Its k-mesh is 2×2 shifted for structures and 3×3 for energies, which are extrapolated from a Gaussian smearing of 0.2 eV. Each energy had a search for lower electronic states. rev-vdW-DF2's also tested for a magnet, and the other methods have spin only where it found one. In a bond or a structure the slab's atoms are marked (s) and the layer's (l), and z is from the slab's highest atom under the layer alone. Atoms count as bonded within 1.22 times the sum of their covalent radii plus 0.1 Å, and hollows of different stacking aren't told apart. Wavenumbers are with the slab held still, so by the reduced mass the stretch of a bond to one of its atoms is too low, by up to about half where that atom is much the lighter. The layer is held still too, so the stretch of a heavy atom's bond to one of its light atoms can be several times too low. The layer's copies are spectators, and whatever the equation names is added to them. Every structure has that same count, which stay whole on the slab but are arranged anew, and its energy is taken against the layer alone, as its own search arranged it, which needn't be the lowest way. What is added can squeeze the spectators into the rest of a small cell, which can cost more than on a wide face at this coverage. Only a metal atom that is added, bare or in a complex, may bond to spectators, and not if one of its ligands is their like. Any other bond to one counts as another species, and so as another step. Whether such a layer would form, or last at a process's temperature, isn't tested here.", "the_layer_alone_in_rev-vdW-DF2": {"copies_by_their_bonds": {"Cl to 3 Rh": 3, "Cl to 2 Rh": 3}}, "known_errors": ["Against 9 binding energies of H, O and small molecules on Ru, Rh and Ir, derived from measurements, the mean absolute error was 0.33 eV (29% of the mean size) in rev-vdW-DF2, 0.49 (43%) in r²SCAN+rVV10, 0.33 (29%) in optB88-vdW and 0.29 (25%) in RPBE. In rev-vdW-DF2, all of them were too strong. RPBE's error is mostly that of NH₃ and two alkanes, which it binds too weakly or not at all. In rev-vdW-DF2, 7 differences between them of over 0.2 eV (0.61 on average) were 25% off, and 100% had the right sign. So rev-vdW-DF2 missed our pass mark (0.2 eV and 25%, with differences under 50% off and 85% right in sign). Trends between faces are barely tested. No measured case had a halogen, a precursor or a large ligand, or was on Mo or a compound.", "That check is of clean faces. Among spectators only two values were checked, water's binding among O on Ru and CO's barrier to burning among O on Rh (with 0.44 of a layer, against the measured 0.5), and the mean absolute error was 0.18 eV (20% of the mean size) in rev-vdW-DF2, 0.33 (37%) in r²SCAN+rVV10, 0.18 (21%) in optB88-vdW and 0.27 (30%) in RPBE. These are too few for a pass.", "A lower arrangement may exist. A fragment that is no step's reactant has seldom had such a start.", "Of 161 random states and tops on covered faces, a search twice as long from another seed found one lower by over 0.1 eV for 29 (18%), by 1.12 eV at most, and only a higher one for 25. It found one for 1 of the 2 that had none.", "In 14 random cases with no spin in the narrower cells, VASP's r²SCAN+rVV10 gave the saddles' heights over their two ends within 0.008 eV of this program's on average (1.0% of their mean size), and 0.04 eV at worst."], "search": "The learned potential PET-MAD relaxed 68 starts, and then 32 changes to the lowest. Another learned potential relaxed the lowest again. DFT relaxed 3 of the proposed structures.", "reaction": "NH3(g) → NH3*", "its_energy_eV": {"covered": {"rev-vdW-DF2": -1.42, "r²SCAN+rVV10": -1.6, "optB88-vdW": -1.44, "RPBE": -0.78, "range": "0.82 eV, 63% of their mean size (0.18 eV without RPBE)", "signs": "agree"}, "clean": {"rev-vdW-DF2": -1.21, "r²SCAN+rVV10": -1.32, "optB88-vdW": -1.2, "RPBE": -0.71}}, "rise_from_the_clean_face_eV": {"rev-vdW-DF2": -0.22, "r²SCAN+rVV10": -0.28, "optB88-vdW": -0.24, "RPBE": -0.07, "range": "0.21 eV, 104% of their mean size (0.06 eV without RPBE)", "signs": "agree"}, "in_rev-vdW-DF2": {"bonded": "N to 1 Rh", "bonded_on_the_clean_face": "N to 1 Rh", "bonds_to_the_slab_Å": {"N1–Rh(s)": [2.13]}, "own_bonds_Å": {"N1–H2": 1.03, "N1–H3": 1.03, "N1–H4": 1.03}, "bader_charge_e": 0.21, "bader_charges_e": {"N1": -1.0, "H2": 0.4, "H3": 0.4, "H4": 0.4}, "work_function_eV": {"the_layer_alone": 5.68, "with_it": 5.32}, "wavenumbers_cm-1": "130 167 190 371 673 693 1190 1578 1580 3273 3379 3381", "to_the_nearest_spectators_Å": ["H4–Cl(l) 2.52", "H3–Cl(l) 2.73", "H2–Cl(l) 2.73"], "structure_Å": "N1 0.00 0.00 1.32; H2 0.28 -0.97 1.49; H3 -1.01 0.08 1.50; H4 0.51 0.62 1.96; Rh(s) 0.44 0.55 -0.70; Cl(l) 2.10 2.57 1.88; Cl(l) -3.71 -0.29 1.66; Cl(l) 0.45 -3.69 1.66"}, "run_times": ["a search for a fragment's layers with the learned potential PET-MAD (90 atoms): 3,252 s on 16 vCPUs (AMD EPYC).", "anneals by molecular dynamics, and relaxations with a learned potential, and not DFT (78 atoms): 102 s on one shared H100.", "relaxations with a learned potential, and not DFT, 2 runs (78 to 82 atoms): 1 to 2 s each on one shared H100.", "rev-vdW-DF2 relaxation of a slab in our DFT code, 7 runs (78 to 82 atoms): 82 to 139 s each on 16 vCPUs (AMD EPYC).", "rev-vdW-DF2 single point on a slab in our DFT code, with a search for lower electronic states, 4 runs (78 to 82 atoms): 28 to 529 s each on 16 vCPUs (AMD EPYC, Intel Xeon).", "a search for a fragment's poses with the learned potential PET-MAD (76 atoms): 84 s on 16 vCPUs (Intel Xeon).", "a search for a fragment's poses among spectators with the learned potential PET-MAD (82 atoms): 254 s on 16 vCPUs (AMD EPYC).", "r²SCAN+rVV10 single point on a slab in our DFT code, with a search for lower electronic states, 2 runs (78 to 82 atoms): 156 to 273 s each on 16 vCPUs (AMD EPYC).", "optB88-vdW single point on a slab in our DFT code, with a search for lower electronic states, 2 runs (78 to 82 atoms): 44 s each on 16 vCPUs (AMD EPYC).", "RPBE single point on a slab in our DFT code, with a search for lower electronic states, 2 runs (78 to 82 atoms): 46 to 102 s each on 16 vCPUs (AMD EPYC, Intel Xeon).", "rev-vdW-DF2 force constants of an adsorbate by finite differences in our DFT code (82 atoms): 514 s on 16 vCPUs (AMD EPYC)."]}